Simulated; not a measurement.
{"formula": "GdBr2Cl", "space_group": "C2/m", "property": "one free layer's structure and bands, and the energy to peel it off the crystal", "method": {"name": "r²SCAN+rVV10, with HSE06 for the gap that is marked so", "program": "dft", "known_error": "Layers with moments or a Hubbard U are all but untested against measurement, and in our tests of r²SCAN+rVV10 on others its exfoliation energies lay within the wide scatter of measurements for three crystals and 35% under the one measurement for a fourth, the gaps of 11 monolayers were on average a fifth narrower than tunnelling spectra give on a substrate (which itself narrows them), and the ionisation energies of three dichalcogenides were within 0.15 eV of the usual values on a substrate, so that with the narrow gaps their affinities came out 0.4 to 0.6 eV too large, while wide-gap BN's ionisation energy was 1.5 eV too small. Those tests were all without HSE06."}, "notes": ["Here k is in the reciprocal vectors of the layer's cell.", "The layer's values leave out spin–orbit coupling.", "The free layer keeps the order of spins that it has within the crystal, and no other was tried.", "The shortest contact between the crystal's layers is Br–Br.", "The layer was relaxed with about 14 Å of vacuum between its images, keeping its symmetry, and wasn't tested for distortions or unstable vibrations. Its cell is converged to about 0.3% by its stress, with any steps made between relaxations in fixed cells.", "The space group and the ground state are the bulk crystal's, as are the sizes of the errors in the later notes, though their warnings about the method hold for the layer too.", "The remaining notes are on the crystal's structure and ground state.", "The gap of a halide in r²SCAN+rVV10 is typically 25 to 35% too narrow, by our tests.", "r²SCAN+rVV10 can choose the wrong magnetic order, or give one to a crystal that really has none."], "caution": "Some of these results are doubtful; see the notes after them.", "structure": {"free_layer": {"layer_group_in_its_standard_setting": "c2/m11", "cell": {"a": 7.066, "b": 7.066, "gamma": 118.52}, "columns": ["element", "x", "y", "height_Å", "moment_within_its_sphere_μB"], "atoms": [["Gd", 0.1655, 0.8345, 0.0, -6.95], ["Gd", 0.8345, 0.1655, 0.0, 6.95], ["Br", 0.1447, 0.4967, -1.615, 0.0], ["Br", 0.4967, 0.1446, -1.615, 0.0], ["Br", 0.5033, 0.8554, 1.615, 0.0], ["Br", 0.8554, 0.5033, 1.615, 0.0], ["Cl", 0.8678, 0.8678, -1.48, 0.0], ["Cl", 0.1322, 0.1322, 1.48, 0.0]], "relaxed_in": "r²SCAN+rVV10"}, "bulk_crystal": {"cell": {"a": 7.221, "b": 12.088, "c": 6.701, "beta": 110.44}, "sites": [["Gd", "4g", 0, 0.1653, 0], ["Br", "8j", 0.2436, 0.1713, 0.7493], ["Cl", "4i", 0.2083, 0, 0.2401]], "relaxed_in": "r²SCAN+rVV10", "starting_structure": "a calculated one from the Open Quantum Materials Database"}}, "values": {"exfoliation_energy_meV_per_Å2": 9.2, "exfoliation_energy_meV_per_atom": 50, "exfoliation_energy_from_a_better_stacking_meV_per_Å2": 9.5, "layer_band_gap_eV": 3.76, "layer_gap_is_direct": true, "layer_valence_top_at": "k = (0.5, −0.5)", "layer_conduction_bottom_at": "k = (0.5, −0.5)", "layer_band_gap_hse06_eV": 5.42, "layer_ionisation_energy_eV": 7.98, "layer_electron_affinity_eV": 4.22, "layer_magnetic_order": "antiferromagnetic", "layer_thickness_between_outermost_nuclei_Å": 3.23, "layer_strain_when_freed_percent": {"least": 0.0, "greatest": 0.5}, "layer_spacing_in_the_crystal_Å": 6.28, "shortest_contact_between_layers_Å": 3.87}, "ground_state": {"method": "r²SCAN+rVV10", "program": "dft", "energy_above_hull_meV_per_atom": 44, "magnetic_order": "antiferromagnetic"}, "notes_on_the_results": {"notes": ["By an estimate from runs of rigid layers, the crystal would gain 0.3 meV/Å² by sliding its layers to another stacking.", "Where the edges lie is less sure than the gap, since other valleys may come close.", "In HSE06, by the DFT code, at the same positions and without spin–orbit coupling, the layer's gap is 5.42 eV. The crystal's gap in HSE06 is 5.00 eV."]}, "run_times": {"this_property": ["r²SCAN+rVV10 single point, 6 runs (8 atoms, spin-polarised): from 28 s (16 k-points, cell with vacuum) to 42 s (80 k-points) on 4 vCPUs (Intel Xeon), summing to 3.8 min.", "r²SCAN+rVV10 single point, 4 runs (8 atoms, 80 k-points, spin-polarised): 9 to 13 s each on 16 vCPUs, summing to 42 s.", "r²SCAN+rVV10 relaxation in a fixed cell, 4 runs (8 atoms, 16 k-points, spin-polarised, cell with vacuum): from 12 s to 31 s (both of those: 4 steps) on 16 vCPUs, summing to 84 s.", "r²SCAN+rVV10 single point with band energies, 2 runs (8 atoms, 16 k-points, spin-polarised, cell with vacuum): 26 s (bands at 26 k-points) and 34 s (bands at 33 k-points) on 16 vCPUs (Intel Xeon).", "HSE06 single point with band energies, 2 runs (8 atoms, spin-polarised): 43 s (9 k-points, bands at 6 k-points, cell with vacuum) and 49 s (3×3×3 k-mesh, bands at 4 k-points) on 16 vCPUs (Intel Xeon).", "Together these used 89 vCPU-minutes."]}}